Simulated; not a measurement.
{"formula": "Ba2Al", "space_group": "I4/mmm", "property": "one free layer's structure and bands, and the energy to peel it off the crystal", "method": {"name": "r²SCAN+rVV10", "program": "dft", "known_error": "Layers with moments or a Hubbard U are all but untested against measurement, and in our tests of r²SCAN+rVV10 on others its exfoliation energies lay within the wide scatter of measurements for three crystals and 35% under the one measurement for a fourth, and of gapless layers only graphene has been compared, whose work function it put 0.3 eV too low."}, "notes": ["The layer's values leave out spin–orbit coupling.", "The free layer keeps the order of spins that it has within the crystal, and no other was tried.", "r²SCAN can give a metal moments that the real one lacks, so the layer's may be false, and so may the bands that it has with them.", "The layer was relaxed with about 14 Å of vacuum between its images, keeping its symmetry, and wasn't tested for distortions or unstable vibrations. Its cell is converged to about 0.3% by its stress, with any steps made between relaxations in fixed cells.", "The space group and the ground state are the bulk crystal's, as are the sizes of the errors in the later notes, though their warnings about the method hold for the layer too."], "caution": "Some of these results are doubtful; see the notes after them.", "structure": {"free_layer": {"layer_group_in_its_standard_setting": "p4/mmm", "cell": {"a": 5.871, "b": 5.871, "gamma": 90.0}, "columns": ["element", "x", "y", "height_Å", "moment_within_its_sphere_μB"], "atoms": [["Ba", 0.0, 0.0, -1.911, 0.0], ["Ba", 0.5, 0.5, -1.911, 0.0], ["Ba", 0.0, 0.0, 1.911, 0.0], ["Ba", 0.5, 0.5, 1.911, 0.0], ["Al", 0.0, 0.5, 0.0, 0.11], ["Al", 0.5, 0.0, 0.0, -0.11]], "relaxed_in": "r²SCAN+rVV10"}, "bulk_crystal": {"cell": {"a": 4.212, "c": 15.126}, "sites": [["Ba", "4e", 0, 0, 0.3743], ["Al", "2a", 0, 0, 0]], "relaxed_in": "r²SCAN+rVV10", "starting_structure": "a calculated one from the Alexandria database"}}, "values": {"exfoliation_energy_meV_per_Å2": 34.6, "exfoliation_energy_meV_per_atom": 205, "layer_band_gap_eV": 0.0, "layer_states_at_fermi_level_per_eV_per_atom": 0.66, "layer_work_function_eV": 2.49, "layer_magnetic_order": "antiferromagnetic", "layer_thickness_between_outermost_nuclei_Å": 3.82, "layer_strain_when_freed_percent": {"least": -1.5, "greatest": -1.4}, "layer_spacing_in_the_crystal_Å": 7.56, "shortest_contact_between_layers_Å": 4.8}, "ground_state": {"method": "r²SCAN+rVV10", "program": "dft", "energy_above_hull_meV_per_atom": 62, "magnetic_order": "antiferromagnetic", "kind_of_order_is_decided_in_this_method": false}, "notes_on_the_results": {"notes": ["Those differ slightly, which adds to the error of any difference between the runs, and can by itself fail a check.", "The cell given is the layer's magnetic one, with 2 times the area of its chemical cell.", "The shortest contact between the crystal's layers is Ba–Ba, which may be partly a chemical bond, unlike those in the van der Waals crystals of our tests.", "The remaining notes are on the crystal's structure and ground state.", "Another structure of this formula, one from Alexandria in space group C2/m, lies 24 meV per atom below the crystal.", "The magnetic order is undecided, since the lowest states are too close to rank with confidence. Only some starts reach its moments, and DFT often gives such a metal moments that the real one lacks, so this one's may not be real."]}, "run_times": {"this_property": ["r²SCAN+rVV10 single point, 2 runs (6 atoms, 900 k-points, spin-polarised): 31 s to 1.8 min each on 16 vCPUs.", "r²SCAN+rVV10 single point (6 atoms, 100 k-points, spin-polarised, cell with vacuum): 68 s on 16 vCPUs (Intel Xeon).", "r²SCAN+rVV10 single point (6 atoms, 100 k-points, spin-polarised, cell with vacuum): 60 s on 4 vCPUs (AMD EPYC).", "r²SCAN+rVV10 relaxation in a fixed cell, 3 runs (6 atoms, 100 k-points, spin-polarised, cell with vacuum, 3 steps): 50 to 59 s each on 16 vCPUs (AMD EPYC), summing to 2.7 min.", "r²SCAN+rVV10 single point with band energies (6 atoms, 100 k-points, bands at 63 k-points, spin-polarised, cell with vacuum): 37 s on 16 vCPUs (AMD EPYC).", "Together these used 1.9 vCPU-hours."]}}